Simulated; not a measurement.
{"formula": "Ca2CuAuSb2", "space_group": "Pm", "property": "Mössbauer parameters", "of": {"nucleus": "121Sb"}, "method": {"name": "r²SCAN", "program": "dft", "known_error": "In our tests its isomer shifts missed 16 measured ones by 0.5 mm/s on average, and its quadrupole couplings missed 83 measured ones of various elements, three of them Sb's, by 10% in the median."}, "notes": ["The parameters are for atoms at rest. Velocities are for the γ ray of 37.13 keV. The coupling is eQVzz, for the ground level's tabulated quadrupole moment Q of −543 mb (Stone, IAEA, INDC(NDS)-0833, 2021). A site's number counts its element's sites in the structure's order.", "The isomer shift is against InSb, from the density at the nucleus by a straight line that is fitted to the measured shifts of 16 sites. In our tests that line put InSb itself at +0.47 mm/s, and not at zero. How well it ranks similar crystals hasn't been tested.", "Spin–orbit coupling is left out, which can move the gradients at and beside Au and Sb. In our tests it moved some heavy elements' by next to nothing, and Bi's in Bi₂Se₃ by over half."], "caution": "The crystal's structure or ground state is in some doubt; see the notes after the results.", "values": {"sites": {"Sb1": {"isomer_shift_mm_per_s": 0.86, "quadrupole_coupling_mm_per_s": 1.3, "Vzz_1e21_V_per_m2": -2.97, "asymmetry": 0.09, "Vzz_axis": "towards a neighbouring Cu"}, "Sb2": {"isomer_shift_mm_per_s": 1.15, "quadrupole_coupling_mm_per_s": -1.45, "Vzz_1e21_V_per_m2": 3.32, "asymmetry": 0.14, "Vzz_axis": "towards a neighbouring Au"}, "Sb3": {"isomer_shift_mm_per_s": 1.1, "quadrupole_coupling_mm_per_s": 2.3, "Vzz_1e21_V_per_m2": -5.24, "asymmetry": 0.71, "Vzz_axis": "at 27° to its shortest bond (to Cu)"}, "Sb4": {"isomer_shift_mm_per_s": 1.05, "quadrupole_coupling_mm_per_s": 1.87, "Vzz_1e21_V_per_m2": -4.27, "asymmetry": 0.68, "Vzz_axis": "at 31° to its shortest bond (to Cu)"}, "Sb5": {"isomer_shift_mm_per_s": 1.2, "quadrupole_coupling_mm_per_s": -2.06, "Vzz_1e21_V_per_m2": 4.7, "asymmetry": 0.39, "Vzz_axis": "towards a neighbouring Au"}, "Sb6": {"isomer_shift_mm_per_s": 1.04, "quadrupole_coupling_mm_per_s": 1.86, "Vzz_1e21_V_per_m2": -4.25, "asymmetry": 0.66, "Vzz_axis": "along b"}, "Sb7": {"isomer_shift_mm_per_s": 0.73, "quadrupole_coupling_mm_per_s": -0.5, "Vzz_1e21_V_per_m2": 1.14, "asymmetry": 0.02, "Vzz_axis": "towards a neighbouring Au"}, "Sb8": {"isomer_shift_mm_per_s": 1.16, "quadrupole_coupling_mm_per_s": -1.85, "Vzz_1e21_V_per_m2": 4.21, "asymmetry": 0.09, "Vzz_axis": "towards a neighbouring Au"}}, "mean_isomer_shift_mm_per_s": 1.04}, "structure": {"cell": {"a": 8.144, "b": 4.694, "c": 15.562, "beta": 99.89}, "sites": [["Ca", "1a", 0, 0, 0], ["Ca", "1a", 0.245, 0, 0.7521], ["Ca", "1a", 0.4927, 0, 0.5029], ["Ca", "1a", 0.7458, 0, 0.2437], ["Ca", "1b", 0.0008, 0.5, 0.5027], ["Ca", "1b", 0.2443, 0.5, 0.2445], ["Ca", "1b", 0.4981, 0.5, 0.0019], ["Ca", "1b", 0.7536, 0.5, 0.7529], ["Cu", "1a", 0.1826, 0, 0.5651], ["Cu", "1a", 0.6865, 0, 0.0574], ["Cu", "1a", 0.9353, 0, 0.8144], ["Cu", "1b", 0.1828, 0.5, 0.058], ["Au", "1a", 0.4353, 0, 0.3135], ["Au", "1b", 0.4375, 0.5, 0.8137], ["Au", "1b", 0.6852, 0.5, 0.5638], ["Au", "1b", 0.9342, 0.5, 0.3133], ["Sb", "1a", 0.1228, 0, 0.3796], ["Sb", "1a", 0.3701, 0, 0.1185], ["Sb", "1a", 0.6335, 0, 0.8783], ["Sb", "1a", 0.8823, 0, 0.6305], ["Sb", "1b", 0.1163, 0.5, 0.8775], ["Sb", "1b", 0.3631, 0.5, 0.6241], ["Sb", "1b", 0.6218, 0.5, 0.3745], ["Sb", "1b", 0.8714, 0.5, 0.1186]], "relaxed_in": "r²SCAN", "starting_structure": "a calculated one from the Open Quantum Materials Database"}, "ground_state": {"method": "r²SCAN", "program": "dft", "energy_above_hull_meV_per_atom": 49, "magnetic_order": "none"}, "notes_on_the_results": {"notes": ["By Löwdin's projections, Sb3's valence shell holds 1.63 s and 4.02 p electrons, of which the p orbital along the axis of Vzz holds 1.37 electrons, and the two across it 1.33 each on average; Sb4's valence shell holds 1.63 s and 4.03 p electrons, of which the p orbital along the axis of Vzz holds 1.37 electrons, and the two across it 1.33 each on average; Sb5's valence shell holds 1.62 s and 4.07 p electrons, of which the p orbital along the axis of Vzz holds 1.33 electrons, and the two across it 1.37 each on average. These counts move charge from anions to cations, so they compare only between sites with like neighbours, and to about 0.03 electron. In our tests an imbalance of under 0.2 electron followed the gradient poorly. In a few test crystals an s electron was worth about −19 mm/s of shift, and a p electron +1.", "The remaining notes are on the crystal's structure and ground state.", "The ground state's bands, in r²SCAN, touch or overlap only slightly, and that functional can close a real gap."]}, "run_times": {"this_property": ["r²SCAN single point with electric field gradients, 2 runs (24 atoms): 1.9 min (162 k-points) and 2.8 min (320 k-points) on 16 vCPUs (Intel Xeon).", "r²SCAN single point (24 atoms, 162 k-points): 2.3 min on 16 vCPUs (Intel Xeon).", "Together these used 1.9 vCPU-hours."]}}